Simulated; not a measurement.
{"formula": "Ce3Au3Bi4", "space_group": "I-43d", "property": "Bader charges", "method": {"name": "r²SCAN+rVV10, with Bader's analysis of the density", "program": "our DFT code", "known_error": "In our tests on over 100 crystals, our DFT code's and VASP's mean charges of an element differed by 0.01 e in the median, and by about 0.3 e at most, in perchlorates, where our DFT code's match a calculation with all the electrons."}, "notes": ["A Bader charge is not an oxidation state: in a salt it's usually smaller, and in an alloy it also counts how the atoms share the space.", "Our own script averages the atoms' charges, and gives any maximum of the density on a bond between two like atoms of a non-metal or metalloid to those atoms.", "The values leave out spin–orbit coupling.", "The remaining notes are on the crystal's structure and ground state.", "r²SCAN leaves the 4f electron of trivalent Ce at the Fermi level, which can make an insulator a metal. A partly filled 4f shell has several states in r²SCAN, and a calculation can end in one that is up to 0.1 eV per atom above the lowest.", "The ground state leaves out spin–orbit coupling, which may narrow or close its gap.", "In our tests on intermetallic compounds and pnictides of trivalent Ce, HSE06 narrowed the gap in over a third, and widened it in most others. So the gap in r²SCAN+rVV10 can be too wide as well as too narrow.", "r²SCAN+rVV10 can choose the wrong magnetic order, or give one to a crystal that really has none."], "caution": "The crystal's structure or ground state is in some doubt; see the notes after the results.", "structure": {"cell": {"a": 10.264}, "sites": [["Ce", "12a", 0.375, 0, 0.25], ["Au", "12b", 0.875, 0, 0.25], ["Bi", "16c", 0.0882, 0.0882, 0.0882]], "relaxed_in": "r²SCAN+rVV10", "starting_structure": "a calculated one from the Materials Project"}, "values": {"mean_charges_e": {"Ce": 1.56, "Au": -1.05, "Bi": -0.38}, "mean_basin_volumes_Å3": {"Ce": 22.2, "Au": 25.8, "Bi": 31.6}}, "ground_state": {"method": "r²SCAN+rVV10", "program": "our DFT code", "energy_above_hull_meV_per_atom": 0, "magnetic_order": "antiferromagnetic", "kind_of_order_is_decided_in_this_method": false}, "notes_on_the_results": {"notes": ["The remaining notes are on the crystal's structure and ground state.", "The magnetic order is undecided, since the lowest states are too close to rank with confidence.", "The gap depends on the order: in r²SCAN+rVV10 and on the same k-points, another state, with a net moment of 1.0 μB per formula unit, has a gap that is 0.05 eV narrower.", "The magnetic order is in doubt, since the runs that ranked the orders may have filled the orbitals differently."]}, "run_times": {"this_property": ["Our DFT code, r²SCAN+rVV10 single point with Bader charges (20 atoms, 5×5×5 k-mesh, spin-polarised): 50 min on 16 vCPUs (AMD EPYC)."]}}